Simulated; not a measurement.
{"formula": "ScPd5Au6", "space_group": "Immm", "property": "orbital make-up of the electronic states", "method": {"name": "r²SCAN, with Löwdin's projections of the states", "program": "our DFT code", "known_error": "In our tests on 61 crystals, our DFT code and VASP agreed within 0.05 eV on a centre and 1 point on a share nine times in ten, but another choice of orbitals often changes a share by 10 to 60% of itself, and typically moves a centre by 0.1 eV, or by 0.3 for an early metal's d and 0.7 for a metal's p."}, "notes": ["Our DFT code projects the states on free atoms' orbitals, made orthogonal by Löwdin's method, and our own script averages over energy, so counts and shares are approximate.", "A shell's centre is the mean energy of the middle 80% of its filled states, over all its element's atoms, and its marks are the means around their 10% and 90% points. Its count includes its share of the bonds, so a formally empty shell has one too.", "Energies are from the Fermi level, and states are counted down to −12 eV, or −17 for Sc 3d. A shell may have gaps between its marks, so its centre is a mean and needn't be a level. Weight in a distant band can pull a mark far out, and the centre too.", "Densities of states are of both spins, and are converged to about 5%, except beside narrow peaks and in dips. Those at the Fermi level are averaged over about 0.1 eV, so beside a steep edge they take in its tail.", "The d shell of Sc is wide enough to take in part of the neighbours' states, so its weight in the filled states and at the Fermi level can be too high.", "These states are calculated without spin–orbit coupling, which would split Au 5d."], "caution": "Some of these results are doubtful; see the notes after them.", "structure": {"cell": {"a": 4.049, "b": 8.011, "c": 12.17}, "sites": [["Sc", "2a", 0, 0, 0], ["Pd", "2d", 0.5, 0, 0.5], ["Pd", "4i", 0, 0, 0.3309], ["Pd", "4j", 0.5, 0, 0.1583], ["Au", "4h", 0, 0.2421, 0.5], ["Au", "8l", 0, 0.2534, 0.1677]], "relaxed_in": "r²SCAN", "starting_structure": "a calculated one from the Alexandria database"}, "values": {"filled_shells": {"Sc 3d": {"electrons_per_atom": 1.7, "centre_eV": -3.31, "lower_mark_eV": -5.9, "upper_mark_eV": -0.7}, "Pd 4d": {"electrons_per_atom": 9.4, "centre_eV": -2.31, "lower_mark_eV": -5.0, "upper_mark_eV": -0.8}, "Au 5d": {"electrons_per_atom": 9.7, "centre_eV": -4.46, "lower_mark_eV": -6.0, "upper_mark_eV": -2.0}}, "states_at_the_fermi_level_per_eV_per_atom": 0.41, "mean_states_per_eV_per_atom_in_ranges_from_the_fermi_level": {"−1.5 to 0 eV": 1.14, "−0.3 to 0 eV": 0.39, "0 to 0.3 eV": 0.39, "0 to 1.5 eV": 0.37}, "shares_at_the_fermi_level_percent": {"Pd 4d": 35, "Au 5d": 14, "Sc 3d": 11, "the rest": 40}, "states_at_the_fermi_level_per_eV_per_atom_of_its_element": {"Sc 3d": 0.53, "Pd 4d": 0.35, "Au 5d": 0.11}}, "ground_state": {"method": "r²SCAN", "program": "our DFT code", "energy_above_hull_meV_per_atom": 26, "magnetic_order": "none"}, "notes_on_the_results": {"notes": ["Within 1.5 eV of the Fermi level the density of states, per eV and atom and averaged over about 0.1 eV, is highest (2.00) at −1.40 eV. Within 1.5 eV of the Fermi level it is lowest (0.32) at +0.35 eV.", "The rest of the states lies in shells that aren't named, such as most elements' outer s, or in no orbital, as between the atoms. At the Fermi level it is so large that the named shells are a poor description. Most metals' empty p shells aren't projected on, so their neighbours' counts and shares take in part of that weight."]}, "run_times": {"this_property": ["Our DFT code, r²SCAN single point with density of states (12 atoms, 10×10×10 k-mesh, 18×18×18 k-mesh for the density of states): 2.7 min on 16 vCPUs (AMD EPYC)."]}}